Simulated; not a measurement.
{"formula": "CaCu3Cr2Sb2O12", "space_group": "Pn-3", "property": "dielectric response", "method": {"name": "r²SCAN+U (U = 1 eV on Cr) finite displacements for the vibrations and the Born charges, by forces and Berry phases, and HSE06 perturbation theory for the electronic permittivity, at 0 K, in its magnetic order", "program": "dft", "known_error": "In our tests of this method on magnetic insulators in which HSE06 gave a value, most of them with a U, the electronic permittivity was typically 5% from the measured one (12 crystals, whose mean errors reached 10%), and the static one typically 7% (15, many measured at room temperature, whose mean errors reached 21%)."}, "notes": ["Perturbation theory here doesn't take r²SCAN with spin, so the electronic permittivity is HSE06's, on the same structure.", "The indices and the reflectance, at normal incidence, hold well below the gap and above the vibrations, and the polarisability is by Clausius and Mossotti's relation.", "Tensors have x along a and y in the plane of a and b, and a Born tensor is that of the atom at its site's listed position, with a row for each direction of the field.", "The listed frequencies are harmonic, at Γ and transverse, with each degenerate set given once. Stability away from Γ wasn't calculated.", "The values leave out spin–orbit coupling.", "The remaining notes are on the crystal's structure and ground state.", "r²SCAN binds monovalent Cu in oxides too weakly against divalent Cu and the metal, by about 0.1 eV for each Cu atom in our test against measurement. So it makes Cu₂O unstable against CuO and Cu, though the real one is stable.", "r²SCAN+U can choose the wrong magnetic order, or give one to a crystal that really has none."], "caution": "Some of these results are doubtful; see the notes after them.", "structure": {"origin_choice": 2, "cell": {"a": 7.458}, "sites": [["Ca", "2a", 0.25, 0.25, 0.25], ["Cu", "6d", 0.25, 0.75, 0.75], ["Cr", "4b", 0, 0, 0], ["Sb", "4c", 0.5, 0.5, 0.5], ["O", "24h", 0.0542, 0.5737, 0.7504]], "relaxed_in": "r²SCAN+U (U = 1 eV on Cr)", "starting_structure": "a calculated one from the Open Quantum Materials Database"}, "values": {"static_permittivity": 12.9, "electronic_permittivity": 4.6, "ionic_permittivity": 8.29, "refractive_index": 2.14, "principal_refractive_indices": [2.145, 2.145, 2.145], "birefringence": 0.0, "reflectance_below_the_gap": 0.133, "electronic_polarisability_Å3_per_formula_unit": 27.0, "static_permittivity_tensor": [[12.9, 0, 0], [0, 12.9, 0], [0, 0, 12.9]], "electronic_permittivity_tensor": [[4.6, 0, 0], [0, 4.6, 0], [0, 0, 4.6]], "born_charges_e": [{"site": "Ca", "mean": 2.57}, {"site": "Cu", "mean": 1.97, "tensor": [[2.5, 0, 0], [0, 2.22, 0], [0, 0, 1.2]]}, {"site": "Cr", "mean": 3.34, "tensor": [[3.34, -0.06, 0.24], [0.24, 3.34, -0.06], [-0.06, 0.24, 3.34]]}, {"site": "Sb", "mean": 5.2, "tensor": [[5.2, 0.01, -0.1], [-0.1, 5.2, 0.01], [0.01, -0.1, 5.2]]}, {"site": "O", "mean": -2.13, "tensor": [[-1.72, -0.28, 0.06], [-0.23, -1.69, -0.06], [-0.04, -0.08, -2.98]]}], "infrared_active_frequencies_cm-1": [116, 134, 156, 164, 184, 224, 257, 282, 298, 329, 356, 393, 443, 516, 527, 614, 626, 648], "permittivity_that_each_adds": [0.57, 0.03, 1.01, 0.37, 0.4, 0.2, 0.3, 1.07, 0.79, 0.0, 0.17, 1.03, 0.09, 0.03, 1.51, 0.0, 0.17, 0.58], "other_optical_frequencies_cm-1": [156, 179, 183, 184, 198, 211, 231, 266, 282, 284, 297, 339, 365, 422, 431, 457, 487, 503, 540, 548, 560, 579, 582, 610, 621, 635, 687, 713, 724], "highest_polar_longitudinal_frequency_cm-1": 748}, "ground_state": {"method": "r²SCAN+U", "program": "dft", "energy_above_hull_meV_per_atom": 12, "magnetic_order": "ferrimagnetic"}, "notes_on_the_results": {"notes": ["Of the 8.29 that the ions add to the mean permittivity, 1.51 comes from the vibration at 527 cm⁻¹ (kinetic energy 83% O), 1.07 from that at 282 cm⁻¹ (66% O, 15% Sb and 11% Cu) and 1.03 from that at 393 cm⁻¹ (36% Cr, 28% O, 15% Sb and 15% Cu). The lowest vibration that adds 0.1 or more is at 116 cm⁻¹ (47% Sb, 29% O and 15% Ca), and adds 0.57. The polar vibrations' mean frequency, weighted by what each adds and taken over inverse squares, is 230 cm⁻¹.", "The lowest optical vibration's kinetic energy is 47% Sb, 29% O and 15% Ca, and the highest one's 100% O.", "Where the gap without exact exchange is narrow or closed, as it is here, HSE06's electronic permittivity can be far off.", "The structure's symmetry forbids piezoelectricity.", "For comparison, the crystal was relaxed again and calculated wholly in PBEsol, with a U of 2.8 eV on Cr and 7 eV on Cu. Its volume there is the same. Its gap on the k-mesh is then 1.11 eV. That gives a mean electronic permittivity of 6.11 and a static one of 15.3, with the lowest vibration at 106 cm⁻¹. That relaxation, and any run in PBEsol with phonons or Berry phases, count in this record's times, but not in its values.", "The remaining notes are on the crystal's structure and ground state.", "The crystal has moments on Cu, which has no U, and in our tests on such compounds the gap in r²SCAN+U was typically a third of HSE06's."]}, "run_times": {"this_property": ["r²SCAN+U finite-difference Γ-point phonons with their ground state (40 atoms, 54 k-points, spin-polarised): 16 min on 16 vCPUs (Intel Xeon).", "r²SCAN+U single point with Berry-phase polarisation, 12 runs (40 atoms, 4×4×4 k-mesh, spin-polarised): 24 s to 3.2 min each on 16 vCPUs (Intel Xeon), summing to 25 min.", "HSE06 single point (40 atoms, 3×3×3 k-mesh, spin-polarised): 81 s on 16 vCPUs (Intel Xeon).", "HSE06 DFPT permittivity and Born charges with their ground state (40 atoms, 3×3×3 k-mesh, further k-points of its own for the field's response, spin-polarised): 20 min on 32 vCPUs (Intel Xeon).", "PBEsol+U single point, 2 runs (40 atoms, 3×3×3 k-mesh, spin-polarised): 19 to 23 s each on 4 vCPUs (Intel Xeon).", "PBEsol+U single point (40 atoms, 5×5×5 k-mesh, spin-polarised): 18 s on 16 vCPUs (Intel Xeon).", "PBEsol+U search for the lowest filling of the orbitals (40 atoms, 2×2×2 k-mesh, spin-polarised, light settings): 86 s on 4 vCPUs (Intel Xeon).", "PBEsol+U relaxation (40 atoms, 3×3×3 k-mesh, spin-polarised, 5 steps): 21 s on 16 vCPUs (Intel Xeon).", "PBEsol+U single point with band energies, 2 runs (40 atoms, 5×5×5 k-mesh, spin-polarised): 39 s (bands at 17 k-points) and 41 s (bands at 10 k-points) on 16 vCPUs (Intel Xeon).", "PBEsol+U DFPT Γ-point phonons, permittivity and Born charges with their ground state (40 atoms, 54 k-points, further k-points of its own for the field's response, spin-polarised): 9.8 min on 16 vCPUs (Intel Xeon).", "Together these used 25 vCPU-hours."]}}